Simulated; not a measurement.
{"formula": "Tl2CdSnSe4", "space_group": "I-42m", "property": "relaxed structure and formation energy", "method": {"name": "r²SCAN+rVV10", "program": "our DFT code", "known_error": "On compounds with a large volume per atom in our tests, it missed measured formation enthalpies by 0.06 eV per atom and volumes by 1.7% on average. Its competing phases and elements may have used any of our builds. Put on one zero, their energies agreed within 0.13 meV per atom in nine of ten, but about one magnetic run in fifty ended in another state."}, "notes": ["A learned potential took the relaxation's first steps, and DFT finished it. No distortion of lower symmetry was looked for, except any that an order of spins or orbitals brings, so the crystal may be unstable against one.", "The values with spin–orbit coupling rest on a further run, with no atom moved. All the others leave it out. In our tests on six compounds, our DFT code and VASP differed by 0.01 eV per atom on average in the coupling's effect on the formation energy.", "The hull is built from a list of measured and predicted phases of these elements, in the same method. Most of those were relaxed by a learned potential and then loosely by DFT, which in a few left the potential's cell as it was.", "Without spin–orbit coupling, which lowers free atoms of Tl, Pb, Bi and Po, the cohesive energy is too high.", "Our list of phases has no other structure of this formula, so none was compared.", "Without spin–orbit coupling, a narrow gap in r²SCAN+rVV10 of a compound of Sb, Te, Hg or Tl can be too wide as well as too narrow.", "With spin–orbit coupling a gap in r²SCAN+rVV10 is usually too narrow, so it needn't be nearer the real one than the gap without."], "structure": {"cell": {"a": 8.045, "c": 6.885}, "sites": [["Tl", "4c", 0, 0.5, 0], ["Cd", "2a", 0, 0, 0], ["Sn", "2b", 0, 0, 0.5], ["Se", "8i", 0.1739, 0.1739, 0.2655]], "relaxed_in": "r²SCAN+rVV10", "before_relaxation": {"source": "a calculated one, made by putting other elements into a structure from the Materials Project or the Crystallography Open Database and relaxing it with the learned potential PET-OMat", "space_group": "I-42m", "cell": {"a": 8.253, "c": 7.038}, "sites": [["Tl", "4c", 0, 0.5, 0], ["Cd", "2a", 0, 0, 0], ["Sn", "2b", 0, 0, 0.5], ["Se", "8i", 0.1704, 0.1704, 0.2661]]}}, "values": {"formation_energy_eV_per_atom": -0.563, "energy_above_hull_meV_per_atom": 0, "cohesive_energy_eV_per_atom": 3.1, "band_gap_eV": 0.92, "gap_is_direct": true, "least_direct_gap_eV": 0.92, "density_g_per_cm3": 7.12, "volume_Å3_per_atom": 27.85, "magnetic_order": "none", "formation_energy_with_spin_orbit_eV_per_atom": -0.523, "band_gap_with_spin_orbit_eV": 0.7, "least_direct_gap_with_spin_orbit_eV": 0.7, "dimensions_of_bonding": 3, "is_polar": false, "nearest_neighbours_Å": {"Sn–Se": 2.55, "Cd–Se": 2.69, "Tl–Se": 3.38}, "neighbours": {"Tl": "8 Se (4 at 3.38 and 4 at 3.49 Å) and 2 Tl at 3.44 Å", "Cd": "4 Se at 2.69 Å [CdSe₄ tetrahedron, angles 95 to 117°]", "Sn": "4 Se at 2.55 Å [SnSe₄ tetrahedron, angles 102 to 114°]", "Se": "1 Sn at 2.55 Å, 1 Cd at 2.69 Å (Sn–Se–Cd 82°) and 4 Tl (2 at 3.38 and 2 at 3.49 Å)"}, "shortest_distances_of_other_pairs_Å": {"Cd–Sn": 3.44}, "lowest_mixture_of_other_formulas": [{"formula": "Tl2SnSe3", "space_group": "Pnma", "share_of_atoms": 0.75, "formation_energy_eV_per_atom": -0.482, "structure_is_from": "the Materials Project"}, {"formula": "CdSe", "space_group": "P6_3mc", "share_of_atoms": 0.25, "formation_energy_eV_per_atom": -0.726, "structure_is_from": "the Materials Project"}], "energy_above_that_mixture_meV_per_atom": -20}, "measured": ["Measured: band gap 1.39 eV (optical).", "Measured: band gap 1.32 eV (300 K, optical absorption).", "Measured: density 7.144 g/cm³ (α, tetragonal, calculated from X-ray lattice parameters).", "Measured: density 7.144 g/cm³ (α, tetragonal, from X-ray lattice parameters)."], "notes_on_the_results": {"notes": ["Through its 8 Se, Tl shares faces with 2 Tl, edges with 4 Tl, 2 Cd and 2 Sn, and corners with 8 Tl, 4 Cd and 4 Sn. Through its 4 Se, Cd shares edges with 4 Tl and 2 Sn, and corners with 8 Tl. Through its 4 Se, Sn shares edges with 4 Tl and 2 Cd, and corners with 8 Tl.", "The formation energy is relative to hcp Tl, hcp Cd, grey Sn and trigonal Se.", "The relaxed crystal is itself among the listed phases, one from Alexandria.", "No moments survive from a start with parallel spins.", "The band gap is direct, at the zone-boundary point k = (1, 0, 0). Here k is in the reciprocal axes of the conventional cell."]}, "run_times": {"relaxation_and_ground_state": ["The learned potential PET-MAD, first guess at the structure, which DFT may not use (8 atoms): 13 s on 4 vCPUs (AMD EPYC).", "Our DFT code, r²SCAN+rVV10 single point, 2 runs (8 atoms, 45 k-points): 6 s and 11 s (spin-polarised) on 4 vCPUs (AMD EPYC).", "Our DFT code, r²SCAN+rVV10 relaxation (8 atoms, 45 k-points, 6 steps): 13 s on 4 vCPUs (AMD EPYC).", "Our DFT code, r²SCAN+rVV10 relaxation (8 atoms, 192 k-points, 4 steps): 8 s on 16 vCPUs (AMD EPYC).", "Our DFT code, r²SCAN+rVV10 single point with band energies, 2 runs (8 atoms, 5×5×5 k-mesh): 7 s (bands at 3 k-points) and 16 s (bands at 59 k-points) on 4 vCPUs (AMD EPYC).", "Our DFT code, r²SCAN+rVV10+SOC single point with band energies, 2 runs (8 atoms, 45 k-points): 7 s (bands at 9 k-points) and 16 s (with a search for the band edges over many further k-points) on 16 vCPUs (AMD EPYC).", "Together these used 13 vCPU-minutes."]}}